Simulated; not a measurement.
{"formula": "Sr2ScNbO6", "space_group": "C2/m", "property": "Seebeck coefficient against doping and temperature", "of": {"carriers": "holes"}, "method": {"name": "Boltzmann equation at a constant relaxation time, on r²SCAN's bands with spin–orbit coupling", "program": "The DFT code and BoltzTraP2 26.3.1", "known_error": "In our only tests with gaps over 1 eV in r²SCAN, on three oxides and TiCoSb, whose gaps reach 2.2 eV, it fell short of all 14 measured coefficients, typically by a third."}, "notes": ["BoltzTraP2 interpolated the bands from 469 k-points that symmetry leaves distinct, and misses further points near the edges by about 1 meV.", "Each mass is that of one parabolic band with as many holes and the same conductivity or Seebeck coefficient.", "The values without an axis are for grains of all orientations side by side. In so low a symmetry the axes are the conductivity's principal ones, which are found anew at each doping and temperature.", "While one sign of carrier conducts, the coefficient depends on how the relaxation time changes with energy, and not on its length. The second set of values has scattering in proportion to the density of states, which in doped crystals missed measurements by more, nearly always falling short, and sometimes had the wrong sign.", "Doping only moves the Fermi level in the static crystal's bands, which is crude at 10²¹ per cm³. Phonon drag and polarons are left out, and whether the crystal can be so doped or so heated isn't calculated.", "The remaining notes are on the crystal's structure and ground state.", "In a wide-gap oxide of Ti, V, Nb, Ta, Mo or W, the gap in r²SCAN is typically 0 to 15% below the measured edge of absorption, by our tests."], "caution": "Some of these results are doubtful; see the notes after them.", "structure": {"cell": {"a": 9.852, "b": 5.699, "c": 5.731, "beta": 125.46}, "sites": [["Sr", "4i", 0.2498, 0, 0.7438], ["Sc", "2a", 0, 0, 0], ["Nb", "2d", 0, 0.5, 0.5], ["O", "4i", 0.2569, 0, 0.1907], ["O", "8j", 0.0355, 0.2555, 0.2926]], "relaxed_in": "r²SCAN", "starting_structure": "a calculated one from the Open Quantum Materials Database"}, "values": {"net_doping_per_cm3": [1e+18, 1e+19, 1e+20, 1e+21], "seebeck_coefficient_microvolt_per_K": {"300 K": [719, 521, 327, 157], "600 K": [816, 617, 420, 227], "900 K": [861, 663, 465, 269]}, "seebeck_coefficient_with_scattering_by_density_of_states_microvolt_per_K": {"300 K": [634, 436, 243, 95], "600 K": [748, 549, 353, 171], "900 K": [808, 610, 412, 221]}, "seebeck_coefficient_by_axis_microvolt_per_K": {"best conducting": {"300 K": [703, 514, 320, 150], "600 K": [804, 606, 408, 216], "900 K": [846, 648, 450, 253]}, "second": {"300 K": [712, 505, 311, 144], "600 K": [801, 603, 406, 215], "900 K": [851, 652, 454, 260]}, "third": {"300 K": [815, 617, 416, 209], "600 K": [869, 671, 472, 271], "900 K": [901, 703, 504, 305]}}, "conductivity_over_relaxation_time_1e18_per_ohm_m_s": {"300 K": [0.012, 0.12, 1.2, 11], "600 K": [0.01, 0.1, 1.0, 10], "900 K": [0.009, 0.09, 0.89, 8.7]}, "conductivity_over_relaxation_time_by_axis_1e18_per_ohm_m_s": {"best conducting": {"300 K": [0.016, 0.16, 1.6, 15], "600 K": [0.013, 0.13, 1.3, 12], "900 K": [0.011, 0.1, 1.0, 10]}, "second": {"300 K": [0.016, 0.16, 1.6, 14], "600 K": [0.012, 0.12, 1.2, 11], "900 K": [0.01, 0.1, 0.99, 9.5]}, "third": {"300 K": [0.004, 0.04, 0.42, 5.6], "600 K": [0.006, 0.061, 0.61, 6.5], "900 K": [0.0064, 0.065, 0.65, 6.6]}}, "fermi_level_below_the_valence_band_top_eV": {"300 K": [-0.15, -0.09, -0.03, 0.05], "600 K": [-0.36, -0.24, -0.12, 0.01], "900 K": [-0.6, -0.42, -0.24, -0.05]}, "conductivity_mass_in_electron_masses": {"300 K": [2.3, 2.3, 2.3, 2.5], "600 K": [2.7, 2.7, 2.7, 2.8], "900 K": [3.1, 3.1, 3.2, 3.2]}, "seebeck_mass_in_electron_masses": {"300 K": [5.8, 5.8, 5.9, 6.5], "600 K": [6.1, 6.1, 6.1, 6.1], "900 K": [5.7, 5.7, 5.7, 5.7]}, "highest_power_factor_over_relaxation_time_1e10_W_per_m_K2_s": {"300 K": 28, "600 K": 52, "900 K": 63}, "doping_at_that_power_factor_per_cm3": {"300 K": 1e+21, "600 K": 1e+21, "900 K": 1e+21}, "seebeck_coefficient_at_that_power_factor_microvolt_per_K": {"300 K": 157, "600 K": 227, "900 K": 269}, "gap_of_these_bands_eV": 3.47}, "ground_state": {"method": "r²SCAN", "program": "dft", "energy_above_hull_meV_per_atom": 0, "magnetic_order": "none"}, "notes_on_the_results": {"notes": ["The bands have a gap of 3.47 eV, against a gap of 3.48 eV without spin–orbit coupling.", "Within 0.3 eV of their top, the valence bands have maxima at the zone-boundary point k = (1, 0, 0) (one valley), at the zone-boundary point k = (0.5, 0.5, −0.5) (2 valleys, 0.04 eV lower), at a point near k = (0.06, 0, −0.18) (2 valleys, 0.16 eV lower), at a point near k = (0.33, 0, −0.11) (2 valleys, 0.17 eV lower) and further off at other points. Here k is in the reciprocal axes of the conventional cell. Valleys with a barrier of under 15 meV between them count as one.", "The highest power factor is sought among the dopings of 10¹⁷ to 10²¹ per cm³ that give the coefficient the carriers' own sign, and leave the Fermi level within 0.5 eV of the gap. At 300, 600 and 900 K it is still rising at one of those limits."]}, "run_times": {"this_property": ["r²SCAN+SOC single point with band energies, 3 runs (10 atoms, 4×4×4 k-mesh): from 17 s (bands at 88 k-points) to 36 s (bands at 287 k-points) on 16 vCPUs (AMD EPYC), summing to 70 s.", "BoltzTraP2, band interpolation and Boltzmann transport (10 atoms, 12 bands, 469 irreducible k-points): 9 s on 4 vCPUs (Intel Xeon).", "BoltzTraP2, band interpolation and search for valleys (10 atoms, 12 bands, 469 irreducible k-points): 7 s on 4 vCPUs (AMD EPYC).", "Together these used 20 vCPU-minutes."]}}